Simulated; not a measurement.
{"formula": "Ag2MgSnS4", "space_group": "P-42m", "property": "band gap under pressure", "method": {"name": "r²SCAN, from cells of slightly less and more volume with the shape and atoms relaxed, at 0 K", "program": "dft", "known_error": "In our tests of r²SCAN on nine mostly stiff crystals without moments, the gap's dE/d ln V was on average 1.0 eV from the measured one and its dE/dP 7 meV per GPa, though a soft crystal's error per GPa can be many times that."}, "notes": ["The slopes leave out spin–orbit coupling, which can change them.", "The remaining notes are on the crystal's structure and ground state.", "r²SCAN puts Cu's and Ag's filled d levels too high, so such a compound's gap is typically 0.6 to 1.1 eV too narrow, and can close."], "caution": "The crystal's structure or ground state is in some doubt; see the notes after the results.", "values": {"gap_slope_with_pressure_meV_per_GPa": 20.9, "gap_slope_with_log_volume_eV": -1.2, "least_direct_gap_slope_with_log_volume_eV": -1.2, "hydrostatic_bulk_modulus_GPa": 57.4}, "structure": {"cell": {"a": 5.65, "c": 5.98}, "sites": [["Ag", "2e", 0.5, 0, 0], ["Mg", "1b", 0.5, 0.5, 0.5], ["Sn", "1c", 0, 0, 0.5], ["S", "4n", 0.2471, 0.2471, 0.2653]], "relaxed_in": "r²SCAN", "starting_structure": "a calculated one, made by putting other elements into a structure from the Materials Project or the Crystallography Open Database and relaxing it with the learned potential PET-OMat"}, "ground_state": {"method": "r²SCAN", "program": "dft", "energy_above_hull_meV_per_atom": 22, "band_gap_eV": 0.94, "band_gap_with_spin_orbit_eV": 0.92, "magnetic_order": "none"}, "notes_on_the_results": {"notes": ["With 2% less and more volume (steps of 0.02 in ln V), and the shape and atoms relaxed, the pressure changes by +1.20 and −1.09 GPa, which is a bulk modulus of 57.4 GPa. Each 1% of volume changes a by 0.35% and c by 0.30%.", "The r²SCAN gap changes by +24 meV when squeezed and by −24 meV when stretched, so dE/d ln V is −1.20 eV and dE/dP is 20.9 meV per GPa.", "The gap stays direct, so the least direct gap has nearly the same slope.", "The remaining notes are on the crystal's structure and ground state.", "Another structure of this formula, one from Alexandria in space group I-4, lies 17 meV per atom below the crystal."]}, "run_times": {"this_property": ["r²SCAN relaxation in a fixed cell, 5 runs (8 atoms, 200 k-points): from 16 s (1 step) to 28 s (3 steps) on 4 vCPUs (AMD EPYC), summing to 1.8 min.", "r²SCAN single point with band energies, 3 runs (8 atoms, bands at 52 k-points): from 13 s (108 k-points) to 17 s (128 k-points) on 4 vCPUs (AMD EPYC), summing to 47 s.", "Together these used 10 vCPU-minutes."]}}